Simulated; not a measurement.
{"formula": "MoCoNi2", "space_group": "I-4m2", "property": "altermagnetism and spin splitting", "method": {"name": "r²SCAN", "program": "dft", "known_error": "Its classing of a given order agreed with a second analysis for all 137 antiferromagnets in our tests, so it is as sure as the calculated order and structure."}, "notes": ["The remaining notes are on the crystal's structure and ground state.", "r²SCAN puts the magnetic metals Cr, Fe and Co too low in energy beside many of their compounds, so one that has been made can seem unstable, most of all where that element is among its competing phases.", "r²SCAN can give a metal moments that are too large, or that the real one lacks, and can choose the wrong order."], "values": {"is_altermagnet": false, "largest_spin_moment_within_a_sphere_μB": 1.35}, "structure": {"cell": {"a": 3.605, "c": 7.152}, "sites": [["Mo", "2a", 0, 0, 0], ["Co", "2c", 0, 0.5, 0.25], ["Ni", "2b", 0, 0, 0.5], ["Ni", "2d", 0, 0.5, 0.75]], "relaxed_in": "r²SCAN", "starting_structure": "a calculated one from the Alexandria database"}, "ground_state": {"method": "r²SCAN", "program": "dft", "energy_above_hull_meV_per_atom": 71, "magnetic_order": "antiferromagnetic"}, "notes_on_the_results": {"notes": ["In the calculated order, spins are parallel out to 3.60 Å, and opposed in all of the Co–Co pairs at 4.39 Å and in none at 5.10 Å. The real crystal's pattern can be another.", "It isn't an altermagnet, since a translation takes one spin's atoms to the other's, which makes the two spins' bands the same at every k-point. None of the orders that were searched is one."]}}